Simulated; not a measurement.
{"formula": "TmRh4Ge2", "space_group": "Pnma", "property": "orbital make-up of the electronic states", "method": {"name": "r²SCAN, with Löwdin's projections of the states", "program": "our DFT code", "known_error": "In our tests on 61 crystals, our DFT code and VASP agreed within 0.05 eV on a centre and 1 point on a share nine times in ten, but another choice of orbitals often changes a share by 10 to 60% of itself, and typically moves a centre by 0.1 eV, or by 0.3 for an early metal's d and 0.7 for a metal's p."}, "notes": ["Our DFT code projects the states on free atoms' orbitals, made orthogonal by Löwdin's method, and our own script averages over energy, so counts and shares are approximate.", "A shell's centre is the mean energy of the middle 80% of its filled states, over all its element's atoms, and its marks are the means around their 10% and 90% points. Its count includes its share of the bonds, so a formally empty shell has one too.", "Energies are from the Fermi level, and states are counted down to −12 eV, or −17 for Tm 5d, Ge 4s and Ge 4p. A shell may have gaps between its marks, so its centre is a mean and needn't be a level. Weight in a distant band can pull a mark far out, and the centre too.", "Densities of states are of both spins, and are converged to about 5%, except beside narrow peaks and in dips. Those at the Fermi level are averaged over about 0.1 eV, so beside a steep edge they take in its tail.", "The rest of the states lies in shells that aren't named, such as most elements' outer s, or in no orbital, as between the atoms. Most metals' empty p shells aren't projected on, so their neighbours' counts and shares take in part of that weight.", "The d shell of Tm is wide enough to take in part of the neighbours' states, so its weight in the filled states and at the Fermi level can be too high.", "The remaining notes are on the crystal's structure and ground state.", "Tm is calculated as trivalent, with its 4f electrons held in the core, so their moment and levels are left out. Its PAW file is pslibrary's, regenerated with an added f projector that was set by agreement with VASP."], "values": {"filled_shells": {"Tm 5d": {"electrons_per_atom": 2.0, "centre_eV": -3.13, "lower_mark_eV": -7.5, "upper_mark_eV": -0.8}, "Rh 4d": {"electrons_per_atom": 8.4, "centre_eV": -2.66, "lower_mark_eV": -4.9, "upper_mark_eV": -0.9}, "Ge 4s": {"electrons_per_atom": 1.3, "centre_eV": -9.85, "lower_mark_eV": -10.8, "upper_mark_eV": -5.5}, "Ge 4p": {"electrons_per_atom": 2.7, "centre_eV": -4.31, "lower_mark_eV": -6.0, "upper_mark_eV": -1.4}}, "states_at_the_fermi_level_per_eV_per_atom": 0.37, "mean_states_per_eV_per_atom_in_ranges_from_the_fermi_level": {"−1.5 to 0 eV": 0.83, "−0.3 to 0 eV": 0.55, "0 to 0.3 eV": 0.25, "0 to 1.5 eV": 0.4}, "shares_at_the_fermi_level_percent": {"Rh 4d": 73, "Ge 4p": 12, "Tm 5d": 8, "Ge 4s": 1, "the rest": 7}, "states_at_the_fermi_level_per_eV_per_atom_of_its_element": {"Tm 5d": 0.2, "Rh 4d": 0.47, "Ge 4s": 0.019, "Ge 4p": 0.15}}, "structure": {"cell": {"a": 11.329, "b": 4.157, "c": 9.093}, "sites": [["Tm", "4c", 0.1739, 0.25, 0.1488], ["Rh", "4c", 0.0012, 0.25, 0.8844], ["Rh", "4c", 0.1554, 0.25, 0.4952], ["Rh", "4c", 0.2316, 0.25, 0.8078], ["Rh", "4c", 0.4378, 0.25, 0.1713], ["Ge", "4c", 0.3613, 0.25, 0.4146], ["Ge", "4c", 0.4411, 0.25, 0.8811]], "relaxed_in": "r²SCAN", "starting_structure": "a calculated one from the Materials Project"}, "ground_state": {"method": "r²SCAN", "program": "our DFT code", "energy_above_hull_meV_per_atom": 0, "magnetic_order_without_4f_moments": "none"}, "notes_on_the_results": {"notes": ["Within 1.5 eV of the Fermi level the density of states, per eV and atom and averaged over about 0.1 eV, is highest (1.35) at the lower end of that range. Within 1.5 eV of the Fermi level it is lowest (0.22) at +0.20 eV."]}, "run_times": {"this_property": ["Our DFT code, r²SCAN single point with density of states (28 atoms, 144 k-points, 768-point k-mesh for the density of states): 8.2 min on 16 vCPUs (Intel Xeon)."]}}